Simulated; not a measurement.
{"formula": "VCo3", "space_group": "Pm-3m", "property": "phonon spectrum", "method": {"name": "harmonic phonons by finite displacements in r²SCAN", "program": "The DFT code for the forces and phonopy 4.13 for the interpolation, with our own scripts for the force constants and sums", "known_error": "In our tests on crystals that r²SCAN makes magnetic metals, the highest optical frequency at Γ, without any longitudinal shift, was typically 4% from the measured one and at worst 19% (12 crystals), but it gave a stable ferromagnet (hcp Co) a large imaginary mode in two programs."}, "notes": ["The force constants are from frozen waves at 6 distinct wavevectors, on a superlattice that is at least 12 Å across.", "The electrons are smeared by 0.15 eV, which weakens any anomaly that comes from the Fermi surface.", "The sums over the modes are given whether or not the crystal survives to each temperature, and leave out anharmonicity, thermal expansion, the electrons' part and the spins' part.", "The forces are those of its calculated ferrimagnetic order at 0 K.", "The k-points can move a metal's low modes far: in our tests a denser mesh raised one by half in one metal, and made a large imaginary one real in another.", "The spectrum is that of this magnetic state, and weak moments that the real metal lacks could hide an instability.", "An instability that the Fermi surface causes between the calculated wavevectors could be missed, as could a weak one to a uniform strain.", "The Debye temperature is that of a Debye spectrum with the same mean frequency, and can lie far from the usual one, which rests on the sound waves.", "The dispersion's lines are in the reciprocal axes of the conventional cell, and run from Γ up to the wave that doubles the primitive cell. A point with * is interpolated, which is least sure for the lowest branches, and can make a real mode imaginary.", "The remaining notes are on the crystal's structure and ground state.", "r²SCAN puts the magnetic metals Cr, Fe and Co too low in energy beside many of their compounds, so one that has been made can seem unstable, most of all where that element is among its competing phases.", "r²SCAN can give a metal moments that are too large, or that the real one lacks, and can choose the wrong order."], "caution": "The crystal's structure or ground state is in some doubt; see the notes after the results.", "values": {"has_imaginary_modes": false, "highest_frequency_cm-1": 282, "optical_frequencies_at_gamma_cm-1": [200, 200, 200, 203, 203, 203, 255, 255, 255], "frequencies_at_zone_boundary_cm-1": {"R": [132, 132, 132, 149, 149, 149, 164, 164, 259, 259, 259, 281], "M": [154, 155, 155, 161, 222, 222, 233, 241, 241, 242, 261, 264], "X": [166, 166, 179, 179, 206, 220, 222, 230, 234, 234, 254, 254]}, "dispersion_cm-1": {"(ζ, 0, 0)": {"ζ = 0": [0, 0, 0, 200, 200, 200, 203, 203, 203, 255, 255, 255], "ζ = 1/8*": [51, 51, 65, 200, 200, 202, 205, 207, 207, 254, 256, 256], "ζ = 1/4*": [101, 101, 129, 195, 195, 207, 210, 218, 218, 250, 257, 257], "ζ = 3/8*": [143, 143, 185, 188, 188, 207, 221, 229, 229, 242, 256, 256], "ζ = 1/2": [166, 166, 179, 179, 206, 220, 222, 230, 234, 234, 254, 254]}, "(ζ, ζ, 0)": {"ζ = 0": [0, 0, 0, 200, 200, 200, 203, 203, 203, 255, 255, 255], "ζ = 1/8*": [29, 72, 112, 198, 200, 205, 205, 205, 214, 249, 257, 261], "ζ = 1/4": [78, 142, 185, 185, 201, 207, 210, 219, 237, 241, 259, 267], "ζ = 3/8*": [124, 165, 166, 186, 194, 218, 233, 239, 242, 252, 254, 265], "ζ = 1/2": [154, 155, 155, 161, 222, 222, 233, 241, 241, 242, 261, 264]}, "(ζ, ζ, ζ)": {"ζ = 0": [0, 0, 0, 200, 200, 200, 203, 203, 203, 255, 255, 255], "ζ = 1/8*": [57, 57, 145, 194, 201, 201, 204, 215, 215, 250, 250, 266], "ζ = 1/4*": [115, 115, 171, 188, 188, 208, 217, 217, 251, 258, 258, 277], "ζ = 3/8*": [142, 142, 152, 161, 161, 172, 183, 183, 264, 264, 274, 282], "ζ = 1/2": [132, 132, 132, 149, 149, 149, 164, 164, 259, 259, 259, 281]}}, "density_of_states": {"bin_width_cm-1": 20, "percent_of_modes": [0, 0, 0, 1, 1, 2, 4, 10, 12, 14, 13, 11, 16, 14, 1]}, "mean_frequency_cm-1": 205, "mean_frequency_by_element_cm-1": {"V": 204, "Co": 205}, "debye_temperature_of_the_mean_frequency_K": 393, "widest_gap_cm-1": 0, "zero_point_energy_meV_per_atom": 38.1, "vibrational_free_energy_meV_per_atom": {"50 K": 38, "100 K": 36, "200 K": 23, "298 K": 0, "600 K": -114, "1000 K": -324}, "vibrational_entropy_J_per_K_mol_atoms": {"50 K": 1.1, "100 K": 6.4, "200 K": 18.4, "298 K": 27.1, "600 K": 43.8, "1000 K": 56.4}, "isochoric_heat_capacity_J_per_K_mol_atoms": {"50 K": 3.4, "100 K": 12.8, "200 K": 20.7, "298 K": 22.9, "600 K": 24.4, "1000 K": 24.8}, "isochoric_specific_heat_at_298_K_J_per_g_K": 0.403, "mean_on_site_force_constant_N_per_m": {"V": 131, "Co": 155}, "rms_displacement_along_one_axis_at_298_K_Å": {"V": 0.071, "Co": 0.067}, "rms_displacement_along_one_axis_at_0_K_Å": {"V": 0.042, "Co": 0.039}}, "structure": {"cell": {"a": 3.512}, "sites": [["V", "1a", 0, 0, 0], ["Co", "3c", 0, 0.5, 0.5]], "relaxed_in": "r²SCAN", "starting_structure": "a calculated one from the Open Quantum Materials Database"}, "ground_state": {"method": "r²SCAN", "program": "dft", "energy_above_hull_meV_per_atom": 42, "magnetic_order": "ferrimagnetic"}, "notes_on_the_results": {"notes": ["The zone's boundary is listed only where a wave doubles the cell. The softest mode there has 81% of its kinetic energy on V and 19% on Co. V moves furthest.", "The spectrum has no gap wider than 6 cm⁻¹.", "The remaining notes are on the crystal's structure and ground state.", "Another structure of this formula, one from the Materials Project in space group P6_3/mmc, lies 7 meV per atom below the crystal."]}, "run_times": {"this_property": ["r²SCAN single point (4 atoms, 3,456 k-points, spin-polarised): 15 s on 4 vCPUs (AMD EPYC).", "r²SCAN single point, 10 runs (spin-polarised): from 43 s (4 atoms, 3,456 k-points) to 3.9 min (16 atoms, 864 k-points) on 16 vCPUs (AMD EPYC), summing to 21 min.", "phonopy, phonon spectrum and thermal properties from given force constants (4 atoms): 1 s on 4 vCPUs (Intel Xeon).", "phonopy, phonon density of states from given force constants (4 atoms): 1 s on 4 vCPUs (Intel Xeon).", "phonopy, phonon dispersion from given force constants (4 atoms): 1 s on 4 vCPUs (Intel Xeon).", "Together these used 5.6 vCPU-hours."]}}